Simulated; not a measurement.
{"formula": "RbAgScCl6", "space_group": "C2", "property": "effective masses", "method": {"name": "r²SCAN+rVV10 without spin–orbit coupling or phonons, as the bare bands' conductivity masses, averaged over each edge's carriers at 300 K", "program": "The DFT code and BoltzTraP2 26.3.1"}, "notes": ["A carrier's mass is the harmonic mean over directions.", "The distance to the next band is the least at one k-point, among the states within 0.1 eV of the edge.", "A density-of-states mass is that of one band with both spins which would hold as many carriers.", "The moments are held in their order, which a real crystal may have lost at 300 K. Another order, even of nearly the same energy, can halve or double a heavy mass.", "Values are capped at 50 mₑ. A heavier mass is only rough, and the interpolation's noise can make it far too light.", "Coordinates of k are in the reciprocal axes of the conventional cell.", "The remaining notes are on the crystal's structure and ground state.", "Without a U, the gap in r²SCAN+rVV10 of a compound with moments on an open d shell can be several times too narrow.", "r²SCAN+rVV10 can choose the wrong magnetic order, or give one to a crystal that really has none."], "caution": "Some of these results are doubtful; see the notes after them.", "values": {"electron_mass_mₑ": 6.8, "electron_masses_by_direction_mₑ": {"at 2° from [101]": 4.7, "along b": 6.2, "along [10−1]": 15}, "electron_density_of_states_mass_mₑ": 3.9, "effective_density_of_conduction_states_at_300_K_per_cm3": 1.9e+20, "conduction_bottom_at": "zone-boundary point k = (0, 1, 0.5)", "distance_to_the_next_conduction_band_of_its_spin_eV": 3.07, "distance_to_the_conduction_bottom_of_the_other_spin_eV": 3.16, "hole_mass_mₑ": 6.1, "hole_masses_by_direction_mₑ": {"along b": 2.4, "along a": 15, "normal to the ab plane": "over 50"}, "hole_density_of_states_mass_mₑ": 5.1, "effective_density_of_valence_states_at_300_K_per_cm3": 2.9e+20, "valence_top_at": "Γ", "distance_to_the_next_valence_band_of_its_spin_eV": 0.37, "distance_to_the_valence_top_of_the_other_spin_eV": 0.28}, "structure": {"cell": {"a": 6.915, "b": 10.976, "c": 7.073, "beta": 94.21}, "sites": [["Rb", "2a", 0, 0, 0], ["Ag", "2b", 0, 0.3136, 0.5], ["Sc", "2b", 0, 0.6579, 0.5], ["Cl", "4c", 0.1194, 0.4802, 0.7102], ["Cl", "4c", 0.1652, 0.7908, 0.7299], ["Cl", "4c", 0.1967, 0.1575, 0.6803]], "relaxed_in": "r²SCAN+rVV10", "starting_structure": "a calculated one from the Alexandria database"}, "ground_state": {"method": "r²SCAN+rVV10", "program": "dft", "energy_above_hull_meV_per_atom": 62, "magnetic_order": "ferromagnetic", "kind_of_order_is_decided_in_this_method": false}, "notes_on_the_results": {"notes": ["Holes, whose edge lies at Γ: 2.43 mₑ along b, 14.7 along a and 62 normal to the ab plane, with a harmonic mean of 6.05. Their density-of-states mass, that of one band with both spins which would hold as many carriers as all their valleys do, is 5.08 mₑ. At the edge's own wavevector, the next band of its spin lies 0.48 eV lower. Among the states within 0.1 eV of the edge, that vertical distance falls to about 0.37 eV. The other spin's edge lies about 0.28 eV lower.", "The gap of these bands, 0.54 eV, is well under HSE06's, 1.48, so their edges may be other states than the real ones, or have other shapes.", "The remaining notes are on the crystal's structure and ground state.", "The magnetic order is undecided, since the lowest states are too close to rank with confidence.", "The gap depends on the order: in r²SCAN+rVV10 and on the same k-points, another state, with opposed spins and no net moment, has a gap that is 0.05 eV wider."], "on_the_method": {"known_error": "We have no test on magnets or on bands as narrow as its electrons' and holes', whose masses depend strongly on the functional, and whose real carriers often hop as small polarons."}}, "run_times": {"this_property": ["r²SCAN+rVV10 single point with band energies, 4 runs (9 atoms, 196 k-points, spin-polarised): from 31 s (bands at 296 k-points) to 74 s (bands at 320 k-points) on 16 vCPUs (Intel Xeon), summing to 3.3 min.", "BoltzTraP2, band interpolation and Boltzmann transport (9 atoms, 4 bands, 319 irreducible k-points): 3 s on 4 vCPUs (AMD EPYC).", "Together these used 53 vCPU-minutes."]}}